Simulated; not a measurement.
{"formula": "TlIrCl6", "space_group": "R-3m", "property": "refractive index and optical absorption", "method": {"name": "r²SCAN+rVV10 by independent particles, moved to HSE06's gap, without excitons, local fields, phonons or spin–orbit coupling", "program": "dft", "known_error": "In our tests on 54 crystals with direct gaps over 1.2 eV, it missed the refractive index measured below the gap by 3% on average, while Abbe numbers were about a quarter too high, and absorption near the edge was often only half the measured."}, "notes": ["The onsets share the error of HSE06's gap. We have no test on such crystals, and in our tests on nine compounds of Pd, Pt or Ir without moments, none an oxide, fluoride or chloride, HSE06 missed the measured gap by 0.3 eV on average, either way.", "In our tests on five halides of Tl or Pb, HSE06's gap with the coupling was 0.4 to 1.0 eV narrower than the measured one.", "Coordinates of k are in the reciprocal axes of the conventional cell."], "caution": "Some of these results are doubtful; see the notes after them.", "values": {"refractive_index_at_long_wavelengths": 2.16, "electronic_permittivity": 4.65, "refractive_index_at_589_nm": 2.82, "refractive_index_at_589_nm_by_polarisation": {"across c": 2.03, "along c": 3.95}, "birefringence_at_long_wavelengths": 0.707, "birefringence_at_589_nm": 1.914, "abbe_number": null, "onset_of_direct_absorption_at_1_per_μm_eV": 2.09, "onset_above_band_gap_eV": 0.27, "onset_of_direct_absorption_at_10_per_μm_eV": 2.21, "direct_absorption_at_589_nm_per_μm": 1.3, "efficiency_of_an_ideal_solar_cell_0.5_μm_thick_by_direct_absorption_percent": 18.2}, "structure": {"cell": {"a": 11.065, "c": 6.778}, "sites": [["Tl", "3a", 0, 0, 0], ["Ir", "3b", 0, 0, 0.5], ["Cl", "18h", 0.096, 0.904, 0.7113]], "relaxed_in": "r²SCAN+rVV10", "starting_structure": "a calculated one, made by putting other elements into a structure from the Materials Project or the Crystallography Open Database and relaxing it with the learned potential PET-OMat"}, "ground_state": {"method": "r²SCAN+rVV10", "program": "dft", "energy_above_hull_meV_per_atom": 113, "magnetic_order": "none"}, "notes_on_the_results": {"notes": ["Every transition is moved up by 0.93 eV, which makes the least direct gap 2.02 eV, as in HSE06. The band gap in HSE06 is 1.82 eV, and without phonons nothing is absorbed between the two.", "The transition across r²SCAN+rVV10's least direct gap, at the zone-boundary point k = (0, 1, 0.5), is weak: its Kane energy 2|p|²/m is 0.03 eV, as a mean over polarisations (0.05 across c and 0.00 along c). That is summed over the 2 transitions within about 0.03 eV of the lowest. The first transition at that point whose mean Kane energy is 1 eV or more lies 0.31 eV higher.", "The polarisations' onsets lie close together: their spread, from where one reaches 1 per μm to where all do, is 0.04 eV.", "Up to 9 eV, the mean ε₂, smoothed by 0.1 eV, has 5 peaks, of which the lowest in energy and the most prominent are 8.1 at 2.5 eV, 1.8 at 4.0 eV, 4.9 at 5.3 eV and 4.1 at 6.8 eV.", "Light of 589 nm lies above the direct gap, so the index there is the real part of a complex one, which we haven't tested and which can change fast with the wavelength. The mean index doesn't rise from 656 nm to 486, where it is 2.50 and 1.88, so it has no Abbe number.", "Sunlight (AM1.5G) offers 19.0 mA/cm² above the band gap of 1.82 eV, of which a film 500 nm thick on a mirror, with no reflection at its front, absorbs 13.1 by direct transitions. With only the radiative loss of a perfect absorber with that gap, a film's efficiency would be 18.2%.", "Local fields would lower the index and the absorption most for light polarised perpendicular to its chains. If p, d or f levels of Tl and Ir form a band edge, spin–orbit coupling mixes them, which can brighten a weak or forbidden transition, though not one that parity forbids.", "Spin–orbit coupling, which is left out, narrows the least direct gap by 0.32 eV, and may move the onsets by as much. The absorption at 589 nm could then be much stronger. A solar cell's efficiency could be far from this one.", "The remaining notes are on the crystal's structure and ground state.", "The crystal lies 113 meV per atom above another structure of this formula, one built by analogy with a form of InIrCl₆, in space group C2.", "In our tests on compounds of Rh, Ir, Pd, Pt or Au with oxygen or a halogen, so narrow a gap in r²SCAN+rVV10 was typically 45 to 65% narrower than HSE06's, which may itself be too wide."]}, "run_times": {"this_property": ["HSE06 single point (8 atoms, 4×4×4 k-mesh): 10 s on 16 vCPUs (AMD EPYC).", "r²SCAN+rVV10 single point with independent-particle optics (8 atoms, 175 k-points, 84 bands, k·p interpolation between the k-points): 28 s on 4 vCPUs (AMD EPYC).", "r²SCAN+rVV10 single point with independent-particle optics (8 atoms, 175 k-points, 1 k-point for the optics, 19 empty bands): 25 s on 4 vCPUs (Intel Xeon).", "Together these used 6.2 vCPU-minutes."]}}